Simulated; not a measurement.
{"formula": "Sc2AuSe", "space_group": "R-3m", "property": "Bader charges", "method": {"name": "r²SCAN, with Bader's analysis of the density", "program": "our DFT code", "known_error": "In our tests on over 100 crystals, our DFT code's and VASP's mean charges of an element differed by 0.01 e in the median, and by about 0.3 e at most, in perchlorates, where our DFT code's match a calculation with all the electrons."}, "notes": ["A Bader charge is not an oxidation state: in a salt it's usually smaller, and in an alloy it also counts how the atoms share the space.", "Our own script averages the atoms' charges, and gives any maximum of the density on a bond between two like atoms of a non-metal or metalloid to those atoms.", "Electrons between the atoms, as in an electride, count as an atom's unless the density has a maximum there.", "The values leave out spin–orbit coupling."], "structure": {"cell": {"a": 3.727, "c": 20.974}, "sites": [["Sc", "6c", 0, 0, 0.2486], ["Au", "3a", 0, 0, 0], ["Se", "3b", 0, 0, 0.5]], "relaxed_in": "r²SCAN", "starting_structure": "a calculated one from the Alexandria database"}, "values": {"mean_charges_e": {"Sc": 1.66, "Au": -1.86, "Se": -1.45}, "mean_basin_volumes_Å3": {"Sc": 11.3, "Au": 32.7, "Se": 28.7}}, "ground_state": {"method": "r²SCAN", "program": "our DFT code", "energy_above_hull_meV_per_atom": 82, "magnetic_order": "none"}, "run_times": {"this_property": ["Our DFT code, r²SCAN single point with Bader charges (4 atoms, 2,916 k-points): 31 s on 4 vCPUs (Intel Xeon)."]}}